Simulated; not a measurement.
{"material": "amorphous SiO₂/largely crystalline HfO₂ with an oxide layer of 75% Ga and 25% Ge", "family": "dipole layers between amorphous silica and largely crystalline hafnia", "design": {"dopant": "Ge", "codopant": "Ga", "share": 75}, "added_cations_1e14_per_cm2": {"Ga": 5.44, "Ge": 1.81}, "method": "Learned potentials made this structure. NEP89 quenched the two films, and PET-MAD relaxed them, and then, with every mass set to 25 u, melted the middle of the stack at 5000 K, held it at 3200 K for 4.5 ps, cooled it to 1400 K in 9 ps and then to 100 K, and relaxed it. r²SCAN at 500 eV (PAW, Γ point, dipole correction) then relaxed it for up to 12 steps, towards 0.12 eV/Å. Atoms tagged 0 stayed where the potentials put them, and those tagged 2 moved as one body. The undoped stacks' and crystalline oxides' values were calculated beforehand in the DFT code, with the same PAW files. A threshold shift is the vacuum step of a blank, which is the same stack with a layer of HfO₂, less this stack's.", "check_against_measurements": "This method missed its check: for six elements, differences between mean shifts were 0.32 V off, where 0.25 was allowed and predicting no change gives 0.44. That supports a large change's direction, and not its size. The other quantities are unchecked. No measured shift was compared for Ga. No measured shift was compared for Ge.", "limits": "There is no silicon channel, gate metal or fixed charge, and the layer was put at the interface by hand. The potentials have no explicit long-range electrostatics. PET-MAD's energies favour large dipoles more than r²SCAN's do, so it probably exaggerates differences between layers. The slab's free faces can set its gap. The melt's height is fixed by an assumed volume for each oxide, which the added thickness mostly repeats.", "note": "This is one small glass. Its step scatters from glass to glass by 0.6 to 1.2 V, depending on the layer, so only the mean of many is a prediction. A state's shares are as the DFT code divides it among the atoms, and another division would give other shares.", "zero_of_the_shifts": "The blank only adds HfO₂ to HfO₂, which should shift nothing, yet its vacuum step lies 0.26 ± 0.05 V from that of the stack with no layer, for an unknown cause. So the zero of these shifts is unsure by about that much, and those from the blank were mostly more negative than the measured ones.", "threshold_shift_of_all_cells_V": {"mean": 0.175, "standard_error": 0.072, "cells": 128, "mean_from_the_stack_with_no_layer": 0.44}, "r2SCAN": {"vacuum_step_hafnia_less_silica_eV": -1.118, "slab_gap_eV": 3.664, "highest_filled_state_shares": {"O": 0.95, "Si": 0.0, "Hf": 0.03, "Ga": 0.01, "Ge": 0.0}, "lowest_empty_state_shares": {"O": 0.55, "Si": 0.08, "Hf": 0.15, "Ga": 0.1, "Ge": 0.11}, "threshold_shift_V": 0.37, "largest_force_left_eV_per_angstrom": 0.098, "dopants": {"Ga": {"effective_coordination_number": 3.99, "oxygen_bond_angstrom": 1.873, "share_of_its_oxygens_on_Si": 0.33, "share_of_its_oxygens_on_Hf": 0.5}, "Ge": {"effective_coordination_number": 3.9, "oxygen_bond_angstrom": 1.767, "share_of_its_oxygens_on_Si": 0.12, "share_of_its_oxygens_on_Hf": 0.75}}, "Si_O_Si_bridges": 43, "oxygens_on_one_Si": 9, "O_O_bonds": 0}, "structure_from_the_learned_potentials": {"cell_angstrom": [10.5, 10.5, 28.0], "elements": "O Si Si O Si Si O O O O O O O O Si Si O Si O O Si O Si O O O O O O O O O Si Si Si Si O Si O O O O O O O O O Si Si Si O O Si O Si Si Si O O Si O Si O O O O O O O O Si O O O O Hf O Hf Hf O O Hf O O Hf O O O O O O O O O Hf O O O O Hf Hf O Hf Hf Hf O O Hf O Hf O O Hf Hf Hf O Hf O Hf Hf O Hf O O O O O O O O O O O O Hf O O Hf O O Hf Hf O O O O O O O O Ga O Ga Ga Ga O O Ga Ga O O Ge Ge O O", "tags": "001111010100100111101010100001111000001110011111100001000101111000001001212112212111211222221112121212211222212222211212111111122121111222211212111111111111111111111", "positions_angstrom": [[3.792, 8.636, 7.388], [7.759, 6.128, 5.655], [10.152, 1.115, 9.065], [4.364, 9.678, 11.818], [0.046, 8.668, 8.673], [0.699, 8.381, 11.638], [2.529, 9.743, 5.459], [3.816, 5.127, 9.503], [0.84, 8.974, 7.262], [9.563, 7.409, 8.598], [9.82, 1.981, 7.791], [0.315, 0.647, 5.771], [0.902, 8.449, 10.0], [5.934, 2.507, 5.364], [5.158, 8.145, 8.129], [2.929, 10.407, 11.563], [8.003, 3.022, 11.157], [3.182, 1.226, 8.831], [6.277, 2.346, 12.991], [5.305, 6.587, 7.747], [9.333, 0.023, 12.937], [7.894, 6.068, 7.266], [5.295, 5.379, 11.945], [7.062, 10.428, 5.319], [6.557, 3.358, 9.074], [6.581, 5.103, 5.207], [7.075, 1.338, 7.517], [5.059, 8.904, 5.082], [7.426, 7.683, 5.246], [5.242, 8.407, 9.707], [0.608, 6.866, 12.113], [6.283, 1.213, 10.305], [7.456, 4.178, 10.155], [0.003, 4.905, 5.794], [1.467, 10.311, 6.544], [2.9, 5.617, 5.588], [6.392, 8.9, 7.387], [5.436, 4.038, 5.672], [4.318, 4.084, 11.656], [4.578, 6.846, 11.728], [0.155, 1.738, 10.371], [0.161, 3.307, 5.641], [8.515, 2.015, 5.468], [6.549, 5.293, 10.886], [9.896, 9.273, 12.084], [1.766, 4.139, 11.231], [2.991, 2.671, 9.54], [7.06, 1.777, 11.703], [6.106, 1.809, 8.765], [7.073, 1.446, 5.898], [10.377, 5.223, 7.393], [4.625, 1.343, 8.096], [3.629, 8.592, 5.752], [8.73, 4.94, 9.483], [6.535, 8.962, 5.748], [9.963, 1.967, 6.17], [4.356, 5.309, 8.012], [8.948, 10.074, 14.463], [9.2, 5.596, 5.073], [3.206, 3.977, 10.486], [2.917, 0.073, 9.914], [5.168, 8.344, 11.338], [9.72, 10.105, 8.91], [1.372, 5.433, 5.12], [4.016, 4.548, 5.001], [2.956, 5.472, 7.213], [5.168, 4.098, 7.287], [2.117, 0.875, 7.617], [8.019, 0.55, 12.159], [3.246, 7.139, 5.18], [9.157, 5.873, 8.246], [6.572, 8.427, 12.145], [4.356, 7.432, 22.999], [2.535, 4.069, 17.24], [0.859, 10.246, 22.954], [6.28, 10.452, 18.89], [4.318, 9.088, 19.388], [0.858, 3.626, 21.464], [4.359, 8.878, 21.477], [9.804, 6.252, 16.955], [6.11, 5.041, 20.983], [2.54, 5.327, 18.9], [2.606, 6.902, 17.421], [10.181, 0.826, 16.824], [4.357, 3.625, 21.466], [9.537, 3.488, 17.55], [4.562, 1.11, 18.923], [6.11, 10.291, 20.992], [0.857, 4.992, 22.939], [7.856, 10.246, 22.954], [7.86, 4.993, 22.939], [2.608, 5.04, 20.983], [7.826, 3.912, 19.447], [7.886, 9.314, 19.445], [2.708, 0.048, 18.806], [7.855, 2.188, 22.995], [0.946, 9.093, 18.988], [7.855, 7.433, 22.998], [1.939, 9.267, 12.15], [6.107, 6.288, 22.569], [6.224, 3.618, 14.606], [4.356, 2.186, 22.997], [0.858, 8.88, 21.479], [0.89, 2.54, 17.618], [7.776, 6.555, 16.445], [2.609, 2.511, 21.182], [9.608, 7.765, 21.188], [7.858, 8.879, 21.478], [9.607, 10.292, 20.998], [6.152, 5.057, 18.85], [6.107, 7.765, 21.186], [2.607, 10.292, 20.995], [9.607, 6.286, 22.569], [9.606, 1.044, 22.578], [2.607, 6.288, 22.569], [3.416, 9.513, 17.02], [9.532, 5.094, 18.833], [0.858, 2.188, 22.994], [9.602, 10.387, 18.788], [6.107, 1.04, 22.576], [9.325, 8.962, 17.288], [0.679, 7.657, 17.445], [8.225, 2.498, 15.221], [7.873, 1.109, 18.274], [0.95, 3.824, 19.29], [6.293, 3.476, 17.386], [5.953, 9.202, 17.301], [9.607, 2.513, 21.184], [4.362, 10.244, 22.951], [7.844, 6.234, 18.57], [4.359, 4.992, 22.94], [4.36, 6.323, 19.273], [0.742, 6.32, 19.077], [0.813, 1.097, 19.097], [4.426, 7.711, 17.849], [9.608, 5.04, 20.982], [6.106, 2.512, 21.183], [7.856, 3.627, 21.465], [2.608, 7.766, 21.187], [4.323, 3.827, 19.203], [4.34, 2.659, 17.464], [2.608, 1.043, 22.577], [5.421, 1.215, 16.356], [0.858, 7.432, 22.998], [4.318, 3.46, 15.431], [2.517, 1.362, 12.144], [2.641, 1.492, 17.357], [5.786, 6.381, 17.159], [10.348, 1.282, 13.21], [0.85, 8.785, 15.71], [0.955, 2.374, 11.974], [5.006, 9.389, 14.579], [1.162, 5.262, 12.724], [9.929, 2.752, 14.477], [6.479, 8.588, 13.912], [7.566, 7.877, 15.064], [2.281, 5.348, 14.12], [2.521, 4.054, 15.297], [7.965, 2.609, 17.12], [5.811, 5.162, 13.443], [0.964, 2.945, 15.511], [9.99, 9.839, 15.853], [4.867, 10.101, 16.135], [0.037, 3.753, 12.989], [7.48, 4.944, 15.468]]}, "structure_after_r2SCAN": {"cell_angstrom": [10.5, 10.5, 28.0], "elements": "O Si Si O Si Si O O O O O O O O Si Si O Si O O Si O Si O O O O O O O O O Si Si Si Si O Si O O O O O O O O O Si Si Si O O Si O Si Si Si O O Si O Si O O O O O O O O Si O O O O Hf O Hf Hf O O Hf O O Hf O O O O O O O O O Hf O O O O Hf Hf O Hf Hf Hf O O Hf O Hf O O Hf Hf Hf O Hf O Hf Hf O Hf O O O O O O O O O O O O Hf O O Hf O O Hf Hf O O O O O O O O Ga O Ga Ga Ga O O Ga Ga O O Ge Ge O O", "tags": "001111010100100111101010100001111000001110011111100001000101111000001001212112212111211222221112121212211222212222211212111111122121111222211212111111111111111111111", "positions_angstrom": [[3.792, 8.636, 7.388], [7.759, 6.128, 5.655], [10.211, 1.102, 9.049], [4.568, 9.589, 11.829], [0.106, 8.613, 8.676], [0.936, 8.159, 11.492], [2.529, 9.743, 5.459], [3.852, 5.103, 9.511], [0.84, 8.974, 7.262], [9.552, 7.406, 8.62], [9.82, 1.981, 7.791], [0.315, 0.647, 5.771], [1.114, 8.237, 9.856], [5.934, 2.507, 5.364], [5.158, 8.145, 8.129], [3.118, 10.272, 11.529], [8.207, 2.784, 10.89], [3.201, 1.183, 8.834], [6.535, 2.129, 12.78], [5.305, 6.587, 7.747], [9.489, -0.223, 12.612], [7.894, 6.068, 7.266], [5.457, 5.243, 12.05], [7.062, 10.428, 5.319], [6.491, 3.327, 9.115], [6.581, 5.103, 5.207], [7.075, 1.338, 7.517], [5.059, 8.904, 5.082], [7.426, 7.683, 5.246], [5.204, 8.321, 9.705], [0.839, 6.669, 12.03], [6.34, 1.058, 10.184], [7.537, 4.059, 10.127], [0.003, 4.905, 5.794], [1.467, 10.311, 6.544], [2.9, 5.617, 5.588], [6.392, 8.9, 7.387], [5.436, 4.038, 5.672], [4.421, 4.022, 11.658], [4.837, 6.751, 11.824], [0.4, 1.701, 10.27], [0.161, 3.307, 5.641], [8.515, 2.015, 5.468], [6.738, 5.105, 11.036], [10.08, 9.018, 11.812], [1.876, 4.011, 11.236], [3.074, 2.617, 9.562], [7.251, 1.568, 11.473], [6.093, 1.78, 8.736], [7.073, 1.446, 5.898], [10.377, 5.223, 7.393], [4.625, 1.343, 8.096], [3.629, 8.592, 5.752], [8.746, 4.89, 9.438], [6.535, 8.962, 5.748], [9.963, 1.967, 6.17], [4.356, 5.309, 8.012], [8.942, 9.63, 14.047], [9.2, 5.596, 5.073], [3.312, 3.924, 10.492], [3.046, -0.013, 9.886], [5.372, 8.244, 11.331], [9.838, 10.07, 8.975], [1.372, 5.433, 5.12], [4.016, 4.548, 5.001], [2.956, 5.472, 7.213], [5.168, 4.098, 7.287], [2.117, 0.875, 7.617], [8.232, 0.329, 11.793], [3.246, 7.139, 5.18], [9.157, 5.873, 8.246], [6.931, 8.314, 11.758], [4.738, 6.612, 22.434], [2.869, 3.282, 16.829], [1.241, 9.426, 22.389], [6.629, 9.692, 18.37], [4.683, 8.287, 18.819], [1.24, 2.806, 20.899], [4.741, 8.058, 20.912], [10.236, 5.515, 16.458], [6.492, 4.221, 20.418], [2.92, 4.586, 18.388], [3.018, 6.12, 16.852], [10.489, -0.003, 16.329], [4.739, 2.805, 20.901], [9.949, 2.767, 16.994], [4.889, 0.323, 18.426], [6.492, 9.471, 20.428], [1.239, 4.171, 22.374], [8.238, 9.425, 22.389], [8.242, 4.172, 22.374], [2.99, 4.22, 20.418], [8.175, 3.06, 18.797], [8.24, 8.525, 18.893], [3.068, -0.739, 18.254], [8.237, 1.368, 22.43], [1.318, 8.31, 18.321], [8.237, 6.612, 22.433], [2.129, 9.089, 12.036], [6.489, 5.468, 22.004], [6.569, 3.242, 14.463], [4.738, 1.366, 22.432], [1.24, 8.059, 20.914], [1.246, 1.749, 17.122], [8.258, 6.058, 16.024], [2.991, 1.691, 20.617], [9.99, 6.945, 20.623], [8.24, 8.059, 20.913], [9.989, 9.471, 20.433], [6.533, 4.358, 18.296], [6.489, 6.944, 20.621], [2.989, 9.472, 20.43], [9.989, 5.466, 22.004], [9.988, 0.224, 22.013], [2.989, 5.467, 22.004], [3.801, 8.736, 16.432], [9.969, 4.369, 18.283], [1.24, 1.368, 22.429], [9.952, 9.575, 18.244], [6.489, 0.22, 22.011], [9.546, 8.135, 16.748], [1.142, 6.896, 16.791], [8.418, 1.896, 14.956], [8.223, 0.365, 17.846], [1.297, 3.057, 18.776], [6.575, 2.866, 16.75], [6.365, 8.442, 16.778], [9.989, 1.692, 20.619], [4.744, 9.424, 22.386], [8.267, 5.494, 18.144], [4.741, 4.171, 22.375], [4.764, 5.561, 18.698], [1.153, 5.592, 18.527], [1.17, 0.3, 18.587], [4.818, 6.953, 17.267], [9.99, 4.22, 20.417], [6.488, 1.692, 20.618], [8.238, 2.807, 20.9], [2.99, 6.946, 20.622], [4.733, 3.053, 18.689], [4.638, 1.902, 16.966], [2.99, 0.222, 22.012], [5.771, 0.48, 15.924], [1.24, 6.612, 22.433], [4.573, 2.824, 15.027], [2.692, 1.207, 12.152], [2.985, 0.704, 16.818], [6.254, 5.691, 16.63], [10.499, 0.964, 13.01], [1.004, 8.06, 15.068], [1.129, 2.199, 11.92], [5.666, 8.614, 14.145], [1.237, 5.049, 12.712], [10.077, 2.407, 14.338], [7.337, 8.243, 13.498], [8.368, 7.178, 14.437], [2.358, 4.978, 14.117], [2.815, 3.448, 14.895], [8.27, 1.964, 16.871], [5.933, 4.907, 13.537], [1.3, 2.292, 15.071], [10.115, 9.065, 15.316], [5.274, 9.367, 15.614], [0.118, 3.511, 12.914], [8.096, 4.422, 15.057]]}, "run_times": ["melt and quench of 2 cells with the learned potential PET-MAD, 64 runs (165 atoms): 2,608 to 5,691 s each on 4 vCPUs (AMD EPYC, Intel Xeon).", "r²SCAN relaxation, 128 runs (165 atoms): 103 to 816 s each on 16 vCPUs (AMD EPYC, Intel Xeon).", "HSE06 single point, 4 runs (165 atoms): 396 to 759 s each on 16 vCPUs (AMD EPYC)."]}